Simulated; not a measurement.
{"title": "A matched pair for the selective deposition of Mo: MoCl₅, with butanal as the inhibitor, on Ru(0001) and on SiO₂", "precursor": "MoCl₅ [molybdenum pentachloride]", "inhibitor": "butanal", "co-reactant": "H₂ [hydrogen]", "series": ["Selective deposition: MoCl₅ [molybdenum pentachloride], after butanal, on two surfaces. The first is each member in turn, and the second is amorphous SiO₂ with 4.1 OH per nm²", "Selective deposition: each precursor, after butanal, on two surfaces. The first is bare Ru(0001), and the second is amorphous SiO₂ with 4.1 OH per nm²", "Selective deposition: MoCl₅ [molybdenum pentachloride], after each inhibitor, on two surfaces. The first is bare Ru(0001), and the second is amorphous SiO₂ with 4.1 OH per nm²"], "method": "Plane-wave PAW DFT, on periodic slabs. Learned potentials quenched any glass and proposed the poses and paths, and r²SCAN+rVV10 refined the lowest, so it gives the structures, bond lengths and charges. The other functionals' energies are single points on those structures, with hybrids only where the slab has a gap. A lower pose or path may exist, and only a few sorts of first reaction were searched. On a layer those were up to three sorts at what is left of the surface, and one attack on the inhibitor.", "known_errors": "Such calculations failed our test of whether they predict a measured selectivity. A kinetic rule, which we fixed beforehand, turned their energies into a call of growth on one surface, on the other, or with no selectivity. It was right for 22 of 50 published cases (44%), where always saying “no selectivity” is right for 25. Of the 25 selective cases it got 6 and had 3 backwards, and it called 9 of the other 25 selective. Where all the functionals agreed it was right for 19 of 38. On 24 further cases it got 11, as does that same guess. This tests the slabs, the energies and that rule together, and says nothing of any one energy's accuracy. The simpler comparisons of rates that are given here weren't tested themselves, and neither they nor the methods' agreement should be read as a forecast of whether or where a film grows. Each surface is one small, ideal patch, which is taken to stay as it is. A rate is that of the most reactive site that was found, however scarce, so a face with few such sites can seem as reactive as one with many. Steps, grain boundaries, dirt, later reactions, the precursor's decomposition in the gas and the growth of nuclei are left out, so a ratio of first steps' rates isn't a film's selectivity. This method's transition states missed our check against measurements: r²SCAN+rVV10 put 18 of 19, mostly of small molecules on silicon and metals, lower against the gas than experiments do, and was off by 0.38 eV on average (76% of their mean size, or 3.7 decades in a rate at 250 °C), and rev-vdW-DF2 by 0.30 eV (59%). A second check judged r²SCAN+rVV10's mean errors by pass marks that we fixed beforehand. Its measurements are mostly of small molecules, and its desorptions mostly of weakly bound ones, near 200 K. The 55 free-energy barriers to desorption from metals were 22% off, mostly too high, which passes, but is no better than guessing one value for all (rev-vdW-DF2 was 30% off, mostly too low, and misses). Without Au and Ag r²SCAN+rVV10's error is 32%, which would miss. The 31 on bare oxides and graphite were 18% off, which passes (rev-vdW-DF2 was 29% off, and misses). The 20 prefactors of desorption were 1.5 decades off, mostly too high, which only just passes, but is no better than guessing one value for all. The 16 free-energy barriers to a first reaction on metals were 26% off, mostly too low, which misses (rev-vdW-DF2 was 26% off, mostly too low, and misses). The 14 free-energy barriers to a layer's decomposition on metals were 51% off, mostly too high, which misses, and is no better than guessing one value for all (rev-vdW-DF2 was 50% off, and misses). The worst was four times too high, in a perfect layer that left its fragments no free site, and 3 more layers gave no value. The 10 chances that a precursor reacts at a collision were 4.2 decades off, too high in 8, which misses, and is no better than guessing one value for all (rev-vdW-DF2 was 4.0 decades off, too high in 8, and misses). About half of those references are our estimates from the dose that saturates a face, whereas the calculation is for its best site. The 12 chances that H₂ or CH₄ reacts at a collision with a metal were 1.6 decades off, too high in 12, which passes (rev-vdW-DF2 was 1.0 decades off, too high in 10, and passes). The 43 full layers' densities were 27% off, which misses. On metals the outcome was right for 42 of 43 molecules that react on heating, and 18 of 27 that leave whole, which misses. Another 5 of its slowest cases hadn't ended. No rate was checked for a precursor of Mo, Ru or Hf, on a native oxide, or for any precursor on a layer. The SiO₂ slab isn't in its lowest form. The values here count from the slab as it was prepared, unless they say otherwise.", "definitions": "Energies are electronic ones, in eV, with no zero-point term. A binding energy, a top and a reaction energy count from the surface and the molecule apart, and are negative where they lie lower. A reaction's top is its highest saddle, or what stands in for one, and its products may lie higher still. Its barrier is that top above the whole molecule's bound state, as it's given. No barrier was searched between that state and the gas or a path's start, so the desorption barrier is taken as the binding's size. A reaction's values are those of the site where its path was followed, and its product may lie lower at another. A table of the fastest reaction's rates takes each method's own fastest at each temperature. But on a layer each reaction's way in from the gas was followed too, and gives the top where it's the harder step. A layer's loss counts from the intact layer, with any co-reactant apart. It's that of one of the better-held molecules, so a weaker one may go sooner, and the last ones later. A method that has no value for it is given r²SCAN+rVV10's in the fates. Those and the uptakes are a freshly dosed layer's, before any co-reactant. A star marks what is bound to the surface, and ·H a molecule or ligand that has taken up a hydrogen.", "rates": {"about": "Rates are by transition-state theory, from each named method's energies on r²SCAN+rVV10's structures, with a value for each temperature. The spread is the range of the methods' logarithms. rev-vdW-DF2 and optB88-vdW are close kin, so their agreement shows little. Gases are ideal, with their translation, rigid rotation, symmetry number and spin. Calculated vibrations are r²SCAN+rVV10's harmonic ones, of the whole molecule and of the surface's light atoms that it engages. A small imaginary one counts as real, and any under 50 cm⁻¹ is raised to that. Vibrations from the clean face are r²SCAN+rVV10's harmonic ones for the same sort of state without the inhibitor, so they leave out any entropy that crowding takes. Estimated vibrations come from a rule of ours, which turns a gas's rigid motions into soft vibrations and is fitted to calculated ones, so their prefactors are only typical ones. On 919 calculated states, most of them outside that fit, it misses the free energy's thermal part by 12% on average (about 13-fold in a rate at 280 °C), and by far more with bulky ligands, so it's shifted to match a like calculated state where there is one. Every site is taken to cover 0.2 nm², to match the calculated one, to ignore its neighbours and to trap each molecule that strikes it while it's empty. Desorption follows from that by detailed balance. “At once” marks a constant over kT/h, about 10¹³ s⁻¹, where this theory fails and no spread is given. A reaction's rate is how fast an unreacted site is converted for good, if that were its only reaction. A product can fall back until its by-product leaves, or until a further step uses it up, which is assumed to take a second. Only the time that a site spends unreacted is counted, unless a reaction's note says otherwise, so a rate can exceed that step's. A layer's group that leaves as a molecule counts as lost only once it's in the gas. An H atom that splits off an arriving molecule on a metal is assumed not to return. The rate includes the wait for a molecule, so it can't exceed the collisions, and methods that all reach that limit may still differ on the barrier. Tunnelling, other conformers and a weakly bound molecule's free gliding are left out, so the spread isn't the whole error. These are single steps on an ideal face, and not rates of growth.", "celsius": [250, 400, 550], "pressures_Pa": {"precursor": 10, "inhibitor": 100, "co-reactant": 100}}, "surfaces": {"Ru(0001)": {"is": "bare Ru(0001)", "work_function_eV": {"r²SCAN+rVV10": 5.15}}, "SiO₂": {"is": "amorphous SiO₂ with 4.1 OH per nm²", "note": "This is one patch of 1.5 nm² of one glass, whose sites differ from each other and from other patches'. It has strained small rings, and hollows about 5 Å deep.", "slab's_band_edges_from_the_vacuum_eV": {"r²SCAN+rVV10": {"highest_filled": -8.15, "lowest_empty": -1.93}, "HSE06-D3(BJ)": {"highest_filled": -9.09, "lowest_empty": -1.75}}}}, "precursor_on_the_clean_surfaces": {"Ru(0001)": {"cell": "1.01 nm², 64 atoms before the gas, 3×3 k-points and 510 eV", "whole_molecule": {"held_by": "3 bonds between its Mo and the face's Ru and 6 bonds between its Cl and the face's Ru", "shortest_distances_Å": {"its Mo to the face's Ru": 2.47, "its Cl to the face's Ru": 2.39}, "its_most_stretched_bond": "Mo–Cl, by 16%", "bader_charge_of_the_bound_molecule_e": -1.02, "binding_energy_eV": {"r²SCAN+rVV10": -5.96, "rev-vdW-DF2": -5.23, "optB88-vdW": -5.1, "spread": "0.86 eV (14%)"}, "vibrations": "calculated", "desorption": {"log10_prefactor_per_second_at_400_C": 18.1, "log10_rate_constant_per_second": {"r²SCAN+rVV10": [-37.9, -25.4, -17.5], "rev-vdW-DF2": [-30.9, -19.9, -13.0], "optB88-vdW": [-29.7, -19.0, -12.2], "spread": [8.2, 6.4, 5.3]}}}, "fastest_reaction_by_r²SCAN+rVV10_at_400_C": {"equation": "MoCl₅ → MoCl₄* + Cl*", "doubts": ["Some of these results are doubtful; see the notes after them."], "sort": "scission of its Mo–Cl bond", "lengths_at_its_top_Å": {"Mo–Cl, parting": 3.09}, "bader_charge_of_the_gas's_atoms_at_its_end_e": -1.36, "reaction_energy_eV": {"r²SCAN+rVV10": -6.77, "rev-vdW-DF2": -5.88, "optB88-vdW": -5.75, "spread": "1.02 eV (15%)"}, "vibrations": "calculated", "log10_prefactor_per_second_at_400_C": 12.7, "notes_on_the_results": {"doubts": ["Its reaction energy is that of a lower form of the product, to which no way was calculated."]}}}, "SiO₂": {"cell": "1.45 nm², 101 atoms before the gas, 1×1 k-points and 540 eV", "whole_molecule": {"held_by": "1 bond between its Mo and the face's O and 1 hydrogen bond between its Cl and the face's H", "shortest_distances_Å": {"its Mo to the face's O": 2.28, "its Cl to the face's H": 2.11}, "bader_charge_of_the_bound_molecule_e": -0.04, "binding_energy_eV": {"r²SCAN+rVV10": -1.08, "rev-vdW-DF2": -0.9, "optB88-vdW": -1.18, "HSE06-D3(BJ)": -1.15, "spread": "0.28 eV (26%)"}, "vibrations": "calculated", "desorption": {"log10_prefactor_per_second_at_400_C": 17.6, "log10_rate_constant_per_second": {"r²SCAN+rVV10": [8.3, 10.4, 11.7], "rev-vdW-DF2": [10.0, 11.7, 12.8], "optB88-vdW": [7.4, 9.7, 11.1], "HSE06-D3(BJ)": [7.6, 9.9, 11.3], "spread": [2.6, 2.0, 1.7]}}}, "fastest_reaction_by_r²SCAN+rVV10_at_400_C": {"equation": "O–H* + MoCl₅ → O–MoCl₄* + HCl", "doubts": ["Some of these results are doubtful; see the notes after them."], "sort": "exchange of its Cl with the face's O–H", "lengths_at_its_top_Å": {"O–H, parting": 1.83, "H–Cl, forming": 1.31, "Mo–O, forming": 1.96}, "reaction_energy_with_the_by_product_in_the_gas_eV": {"r²SCAN+rVV10": -0.2, "rev-vdW-DF2": -0.15, "optB88-vdW": -0.4, "HSE06-D3(BJ)": -0.35, "spread": "0.25 eV (125%)"}, "the_same_with_the_product_settled_to_a_lower_form_which_the_rates_do_not_use_eV": {"r²SCAN+rVV10": -0.67, "rev-vdW-DF2": -0.5, "optB88-vdW": -0.65, "HSE06-D3(BJ)": -0.72, "spread": "0.22 eV (33%)"}, "desorption_barrier_of_the_by_product_eV": {"r²SCAN+rVV10": 0.34, "rev-vdW-DF2": 0.31, "optB88-vdW": 0.4, "HSE06-D3(BJ)": 0.37, "spread": "0.09 eV (26%)"}, "vibrations": "calculated", "log10_prefactor_per_second_at_400_C": 13.3, "notes_on_the_results": {"doubts": ["Another proposed path, which might be lower, came to nothing in DFT."]}}, "other_reactions": [{"equation": "MoCl₅ → MoCl₄* + Cl*", "no_result": "DFT followed it, but its top, its product or its rate was unsound, so its values are left out. As calculated it wasn't clearly faster than those that are given, though it might be."}]}}, "inhibitor_on_the_clean_surfaces": {"Ru(0001)": {"cell": "1.01 nm², 64 atoms before the gas, 3×3 k-points and 540 eV", "whole_molecule": {"held_by": "2 bonds between its C and the face's Ru, 2 bonds between its O and the face's Ru and 1 bond between its H and the face's Ru", "shortest_distances_Å": {"its C to the face's Ru": 2.16, "its O to the face's Ru": 2.12, "its H to the face's Ru": 1.82}, "its_most_stretched_bond": "C–O, by 12%", "bader_charge_of_the_bound_molecule_e": -0.56, "binding_energy_eV": {"r²SCAN+rVV10": -1.67, "rev-vdW-DF2": -1.35, "optB88-vdW": -1.28, "spread": "0.39 eV (23%)"}, "vibrations": "calculated", "desorption": {"log10_prefactor_per_second_at_400_C": 18.0, "log10_rate_constant_per_second": {"r²SCAN+rVV10": [2.3, 5.8, 8.0], "rev-vdW-DF2": [5.3, 8.2, 9.9], "optB88-vdW": [6.0, 8.7, 10.4], "spread": [3.7, 2.9, 2.4]}}}, "fastest_reaction_by_r²SCAN+rVV10_at_400_C": {"equation": "butanal → C₄H₇O* + H*, by C–H scission", "doubts": ["Some of these results are doubtful; see the notes after them."], "sort": "scission of one of its C–H bonds", "lengths_at_its_top_Å": {"C–H, parting": 1.49}, "bader_charge_of_the_gas's_atoms_at_its_end_e": -0.89, "vibrations": "calculated", "log10_prefactor_per_second_at_400_C": 13.0, "notes_on_the_results": {"doubts": ["By r²SCAN+rVV10 at 400 °C its H could return within a second, so its rate holds only if that H is carried off.", "Its reaction energy is that of a lower form of the product, to which no way was calculated."]}}}, "SiO₂": {"cell": "1.45 nm², 101 atoms before the gas, 1×1 k-points and 540 eV", "whole_molecule": {"held_by": "2 hydrogen bonds between its O and the face's H", "shortest_distances_Å": {"its O to the face's H": 1.8}, "bader_charge_of_the_bound_molecule_e": 0.05, "binding_energy_eV": {"r²SCAN+rVV10": -1.19, "rev-vdW-DF2": -1.14, "optB88-vdW": -1.36, "HSE06-D3(BJ)": -1.23, "ωB97M-V": -1.19, "spread": "0.22 eV (18%)"}, "vibrations": "calculated", "desorption": {"log10_prefactor_per_second_at_400_C": 17.8, "log10_rate_constant_per_second": {"r²SCAN+rVV10": [7.6, 9.9, 11.3], "rev-vdW-DF2": [8.1, 10.2, 11.6], "optB88-vdW": [5.9, 8.6, 10.2], "HSE06-D3(BJ)": [7.2, 9.5, 11.0], "ωB97M-V": [7.6, 9.9, 11.3], "spread": [2.2, 1.6, 1.4]}}}, "fastest_reaction_by_r²SCAN+rVV10_at_400_C": {"equation": "butanal → C₄H₈O*, with new covalent bonds", "sort": "a reaction in which the face's O–Si bond parts", "lengths_at_its_top_Å": {"O–Si, parting": 1.91, "C–O, forming": 1.87, "O–Si, forming": 1.84}, "bader_charge_of_the_gas's_atoms_at_its_end_e": -0.22, "vibrations": "calculated and estimated", "log10_prefactor_per_second_at_400_C": 12.0}, "other_reactions": [{"equation": "O–H* + butanal → O–(butanal·H)*", "notes_on_the_results": {"doubts": ["At 400 °C its product mostly falls back."]}}]}}, "inhibitor_layers": {"Ru(0001)": {"form": "a layer of C₄H₇O from butanal, held by C–Ru and O–Ru bonds (butanal → C₄H₇O* + ½ H₂)", "molecules_in_the_cell": 6, "molecules_per_nm2": 3.8, "height_Å": 4.8, "bonds_to_the_face": {"C–Ru": {"for_each_molecule": 3.0, "mean_Å": 2.32}, "O–Ru": {"for_each_molecule": 1.5, "mean_Å": 2.18}}, "share_of_the_face_hidden_from_above": 0.96, "widest_opening_from_above_Å": 0.7, "widest_opening_with_one_missing_Å": 2.8, "energy_of_adding_the_first_eV": {"r²SCAN+rVV10": -1.62, "rev-vdW-DF2": -1.35, "optB88-vdW": -1.27, "spread": "0.35 eV (22%)"}}, "SiO₂": {"no_layer": "No layer was built, since by r²SCAN+rVV10 the whole molecule leaves within a second even at 100 °C, and no reaction that was found would leave a lasting product within an hour at 1 kPa and up to 400 °C."}}, "precursor_on_a_full_layer": {"Ru(0001)": {"cell": "1.57 nm², with 172 atoms in the slab and its layer, 2×2 k-points and a cutoff of 540 eV", "doubts": ["Some of these results are doubtful; see the notes after them."], "whole_molecule": {"held_by": "the charge that it has traded with the surface, with no bond or hydrogen bond, going by distances", "shortest_distances_Å": {"its Cl to an inhibitor's H": 2.59}, "height_of_its_Mo_above_the_undisturbed_layer's_highest_heavy_atom_Å": 2.0, "bader_charge_of_the_bound_molecule_e": -0.69, "binding_energy_eV": {"r²SCAN+rVV10": -1.47, "rev-vdW-DF2": -1.14, "optB88-vdW": -1.36, "spread": "0.33 eV (22%)"}, "vibrations": "estimated", "desorption": {"log10_prefactor_per_second_at_400_C": 16.8, "log10_rate_constant_per_second": {"r²SCAN+rVV10": [4.1, 7.0, 8.7], "rev-vdW-DF2": [7.3, 9.4, 10.8], "optB88-vdW": [5.1, 7.7, 9.4], "spread": [3.2, 2.4, 2.1]}}}, "notes_on_the_results": {"doubts": ["The whole precursor binds more strongly once it has entered between the inhibitors, which is listed as a reaction.", "The bound precursor is partly or wholly an ion, with no bond to the face or the layer. Such ions repel, so this binding holds only for about one to a cell, and doesn't show that they would fill the sites. No hybrid checked that transfer of charge, which semilocal functionals tend to overstate."]}}}, "precursor_on_a_layer_with_one_molecule_missing": {"Ru(0001)": {"cell": "1.57 nm², with 160 atoms in the slab and its layer, 2×2 k-points and a cutoff of 540 eV", "doubts": ["Some of these results are doubtful; see the notes after them."], "not_searched": ["No further reaction was searched, since in the learned potential the precursor reacts freely with the face itself."], "whole_molecule": {"held_by": "bonding of its Mo to the face's Ru and bonding of its Cl to the face's Ru", "shortest_distances_Å": {"its Cl to the face's Ru": 2.41, "its Mo to the face's Ru": 2.34}, "height_of_its_Mo_above_the_undisturbed_layer's_highest_heavy_atom_Å": -2.2, "bader_charge_of_the_bound_molecule_e": -1.21, "binding_energy_eV": {"r²SCAN+rVV10": -4.31, "rev-vdW-DF2": -3.63, "optB88-vdW": -3.72, "spread": "0.68 eV (16%)"}, "vibrations": "estimated", "desorption": {"log10_prefactor_per_second_at_400_C": 18.6, "log10_rate_constant_per_second": {"r²SCAN+rVV10": [-22.2, -13.1, -7.3], "rev-vdW-DF2": [-15.6, -8.0, -3.1], "optB88-vdW": [-16.5, -8.6, -3.7], "spread": [6.6, 5.1, 4.2]}}}, "other_reactions": [{"equation": "MoCl₅ → its products* (Mo–Cl parted)", "doubts": ["Some of these results are doubtful; see the notes after them."], "r²SCAN+rVV10": {"reaction_energy_eV": -2.91}, "notes_on_the_results": {"doubts": ["No barrier was found.", "At 400 °C its product mostly falls back.", "That nothing hinders its way from the gas is the learned potential's finding alone."]}}], "notes_on_the_results": {"doubts": ["The search moved inhibitors by up to 2.3 Å across the face, and the energies include that. No barrier to those moves was calculated, so the layer may block more than this shows."]}}}, "comparison": {"about": "These are calculated steps on ideal slabs, and no forecast of whether or where a film grows, even where the methods agree. A rule that we built on such steps called 22 of 50 published cases of selective deposition rightly (44%), where always saying “no selectivity” gets 25. What follows comes from the same states as the rates above. The precursor's uptake is how often an empty site gains it for at least a second. Where the bound molecule stays that long, every collision is assumed to count, less any that a calculated saddle before that state turns back. Otherwise it's the collisions times the chance of its likeliest reaction that leaves its central atom there. It has a range where a product can fall back or carry that atom off, or where the whole molecule, if it ignored its neighbours, would fill most sites but leaves within a second, as the further step that uses that state up takes a second or no time. Where r²SCAN+rVV10 has a by-product leave within that second, its calculated exit is the further step, and gives no range. By our own criterion the inhibitor stays where a lone molecule takes the layer's form within 100 s at 100 Pa, and then can't return to the gas within a second. A form that loses an H to a metal, or an acidic one to a bare metallic nitride's N or a metal's adsorbed O (whose hop to the metal is assumed), stays instead unless it's over 0.2 eV uphill in free energy, with that H adsorbed or gone as H₂ at 0.1 Pa, and always where we lack the H's energy. The layer is then taken to be complete, unless heat removes one of its molecules, or takes one over the top of a scission on a metal (other than a β hydrogen's), within a second, which may only thin it, and the precursor then has no rate. Nor has it where a form that wouldn't last crosses such a top, or loses one of two fragments other than H, sooner than it returns to the gas. Otherwise, where no form stays the surface is taken to be clean, though a few molecules may still break there, and where only another form does, whose layer wasn't calculated, the precursor has no rate. A layer is full by our own cut-off on what a further molecule gains, and a missing molecule's site is as it was before the inhibitor came. Further bonds, cross-links and reactions of a molecule's leftover ligands are left out, and only a few sorts of loss were searched. A form that has given off a by-product is assumed not to return, though on a hydroxylated oxide it might, by taking a neighbouring OH's proton.", "the_inhibitor's_fate": {"Ru(0001)": {"note": "These leave out its decomposition, which has no calculated rate.", "r²SCAN+rVV10": ["stays unless it decomposes", "stays unless it decomposes", "stays unless it decomposes"], "rev-vdW-DF2": ["stays unless it decomposes", "stays unless it decomposes", "stays unless it decomposes"], "optB88-vdW": ["stays unless it decomposes", "stays unless it decomposes", "stays unless it decomposes"]}, "SiO₂": {"r²SCAN+rVV10": ["reacts too slowly to stay", "reacts too slowly to stay", "reacts too slowly to stay"], "rev-vdW-DF2": ["reacts too slowly to stay", "reacts too slowly to stay", "doesn't stay"], "optB88-vdW": ["reacts too slowly to stay", "reacts too slowly to stay", "doesn't stay"], "HSE06-D3(BJ)": ["reacts too slowly to stay", "reacts too slowly to stay", "reacts too slowly to stay"], "ωB97M-V": ["reacts too slowly to stay", "reacts too slowly to stay", "reacts too slowly to stay"]}}, "log10_of_the_precursor's_uptake_on_Ru(0001)_over_that_on_SiO₂": {"without the inhibitor": {"r²SCAN+rVV10": [1.0, 1.8, 2.2], "rev-vdW-DF2": [2.0, 2.5, 2.8], "optB88-vdW": [0.0, 0.4, 1.0], "spread": [2.0, 2.1, 1.8]}}, "at_400_C": {"the inhibitor": "By r²SCAN+rVV10, on Ru(0001) the inhibitor stays unless it decomposes, and on SiO₂ it reacts too slowly to stay. On Ru(0001) the layer's form lasts only if the H that it loses is carried off. On Ru(0001) no rate is given for the layer's loss by heat or H₂.", "without the inhibitor": "By r²SCAN+rVV10, on Ru(0001) the precursor binds by 6.0 eV and stays, and is assumed to be taken up at every collision, which is an upper limit, as any barrier on its way in is left out. On SiO₂ the precursor is taken up by reacting (O–H* + MoCl₅ → O–MoCl₄* + HCl), at about 10^2 s⁻¹. On SiO₂ that reaction may have an easier way than the one that is given, so the rate may be too low. Its calculated uptake is at least tenfold faster on Ru(0001) by r²SCAN+rVV10 and rev-vdW-DF2, but within tenfold on the two by optB88-vdW. It's over 1 s⁻¹ on both by all 3 methods."}}}